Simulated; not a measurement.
{"formula": "LaRhO3", "space_group": "Pnma", "property": "relaxed structure and ground state", "method": {"name": "LDA", "program": "dft", "in_general": "The crystal is relaxed with density functional theory in a plane-wave PAW code, using LDA, the local density approximation, with spin. DFT starts from a learned potential's guess (PET-MAD or PET-OMat) where that lies near the starting structure, and from the starting structure too where the guess goes far. A few collinear magnetic orders are tried wherever a moment survives, and the relaxation keeps the starting symmetry unless such an order lowers it. All this is at 0 K, for perfectly ordered crystals, without zero-point energy, spin–orbit coupling, a Hubbard U or long-range dispersion forces.", "caveats": ["Its PAW files were made for PBE, and in tests two programs' LDA formation energies typically differed by 0.01 eV per atom, and by 0.02 in oxides."]}, "structure": {"cell": {"a": 5.708, "b": 7.771, "c": 5.383}, "sites": [["La", "4c", 0.0677, 0.25, 0.481], ["Rh", "4a", 0, 0, 0], ["O", "4c", 0.478, 0.25, 0.5974], ["O", "8d", 0.1994, 0.5488, 0.6913]], "relaxed_in": "LDA", "starting_structure": "a measured one from the Crystallography Open Database", "before_relaxation": {"space_group": "Pnma", "cell": {"a": 5.7, "b": 7.897, "c": 5.524}, "sites": [["La", "4c", 0.057, 0.25, 0.486], ["Rh", "4a", 0, 0, 0], ["O", "4c", 0.4796, 0.25, 0.5918], ["O", "8d", 0.2022, 0.5475, 0.697]]}}, "values": {"volume_Å3_per_atom": 11.94, "density_g_per_cm3": 8.06, "formation_energy_eV_per_atom": -2.462, "band_gap_eV": 0.58, "least_direct_gap_eV": 0.6, "magnetic_order": "none"}, "measured": ["Measured at 294 K: a = 5.700 Å, b = 7.897 Å and c = 5.524 Å (Macquart et al., Crystal Growth & Design, 2006; COD 4511446). The relaxed volume is 4.0% smaller. In the measured cell, the relaxed fractional coordinates put every atom within 0.07 Å of its measured place."], "notes_on_the_results": {"notes": ["Relaxed LaRhO₃: space group Pnma, 20 atoms in the primitive cell, 11.94 Å³ per atom, 8.06 g/cm³", "Neighbours: La has 8 O at 2.33 to 2.69 Å [1 more O at 3.15 Å]. Rh has 6 O (2 at 2.02, 2 at 2.04 and 2 at 2.05 Å) [RhO₆ octahedron]. O1 has 2 Rh at 2.02 Å (149° apart) and 2 La at 2.33 and 2.42 Å. O2 has 2 Rh at 2.04 and 2.05 Å (147° apart) and 3 La (1 at 2.37, 1 at 2.58 and 1 at 2.69 Å). The shortest La–Rh distance is 3.14 Å, La–La 3.79 Å and Rh–Rh 3.89 Å.", "Formation energy: −2.462 eV per atom, from double hcp La (space group P6_3/mmc), fcc Rh (space group Fm-3m) and O₂ molecules.", "Magnetism: no moments survive from a start with parallel spins.", "Band gap (LDA): 0.58 eV, indirect, from Γ to a point near k = (0, 0.33, 0). At their nearest, the two edges' k-points lie 0.27 Å⁻¹ apart. The least direct gap is 0.60 eV, at Γ. Here k is in the reciprocal axes of the conventional cell."]}, "run_times": {"this_calculation": ["LDA single point, 3 runs (20 atoms): from 21 s (36 k-points, spin-polarised) to 40 s (192 k-points) on 4 vCPUs (Intel Xeon), summing to 97 s.", "LDA relaxation (20 atoms, 90 k-points, 6 steps): 11 s on 16 vCPUs (AMD EPYC).", "LDA single point with band energies (20 atoms, 96 k-points, bands at 117 k-points): 11 s on 16 vCPUs (AMD EPYC).", "LDA single point with band energies (20 atoms, 96 k-points, bands at 12 k-points): 23 s on 4 vCPUs (Intel Xeon).", "Together these used 14 vCPU-minutes."]}}